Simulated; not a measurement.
{"formula": "La2Zn3Si6", "space_group": "Cmcm", "property": "optical response and colour of a metal", "method": {"name": "r²SCAN", "program": "dft", "known_error": "In our tests on 21 metals, its reflectance near 633 nm missed the measured one by 4 percentage points in the median, but by 19 to 28 in copper, TiN and AuAl₂, and in an earlier test by 38 in VN."}, "notes": ["The spectrum is that of independent particles, without local fields or spin–orbit coupling. The free electrons' damping isn't calculated, but taken as 0.1 eV. The transitions between bands are smeared by 0.1 eV, and their lifetimes, which would smooth peaks and dips, are left out.", "A reflectance is a flat surface's at normal incidence, and the colour is that of its mirror reflection in daylight. They and ε are means over polarisations. The film is free-standing and has that mean ε, and the sunlight is AM1.5G. The sphere is far smaller than the wavelength, and a value for a range is a mean over photon energy.", "r²SCAN misplaces the f levels of La, so the transitions from or to them are unreliable.", "The lowest plasmon is taken as the first energy at which ε₁ rises through zero with an ε₂ under 2, or under 5 if that zero is sharp. The strongest peak of energy loss can lie far higher. Over 8 eV ε₁ often grazes zero, so the plasmon can be many eV wide, and another zero could have counted. Its energy hasn't been tested against measurement."], "values": {"unscreened_plasma_energy_of_free_electrons_eV": 2.42, "least_unscreened_plasma_energy_over_polarisations_eV": 1.59, "polarisation_of_plasmon_and_onset": "along c", "lowest_plasmon_eV": 14.72, "interband_onset_eV": null, "reflectance_percent": {"450 nm": 57, "550 nm": 52, "633 nm": 53, "650 nm": 53}, "permittivity_at_633_nm": {"ε1": 14, "ε2": 26}, "interband_ε2": {"0.5 eV": 21, "0.75 eV": 17, "1 eV": 17, "1.25 eV": 17, "1.5 eV": 22, "2 eV": 26, "3 eV": 24, "5 eV": 10}, "colour_CIELAB": {"L*": 78, "a*": 1, "b*": -4, "C*": 4}, "sunlight_absorbed_by_an_opaque_piece_percent": 48, "daylight_through_a_10_nm_film_percent": 16, "width_of_hyperbolic_range_eV": 0.0, "absorption_of_a_small_sphere_in_water_um2_per_um3": {"400 to 700 nm": 8.3, "700 to 1350 nm": 2.9}, "mean_interband_ε2_from_800_to_2500_nm": 18}, "structure": {"cell": {"a": 5.87, "b": 24.631, "c": 5.863}, "sites": [["La", "4c", 0, 0.1071, 0.25], ["La", "4c", 0, 0.3926, 0.25], ["Zn", "4c", 0, 0.6636, 0.25], ["Zn", "8e", 0.2452, 0, 0], ["Si", "4c", 0, 0.5589, 0.25], ["Si", "4c", 0, 0.9381, 0.25], ["Si", "16h", 0.2066, 0.2043, 0.5434]], "relaxed_in": "r²SCAN", "starting_structure": "a guess, made by putting other elements into another crystal's structure, and relaxing or resizing it with learned potentials"}, "ground_state": {"method": "r²SCAN", "program": "dft", "energy_above_hull_meV_per_atom": 46, "magnetic_order": "none"}, "notes_on_the_results": {"notes": ["The free electrons' plasma energy is 2.42 eV (2.7 along a, 1.6 along b and 2.8 along c). The plasmon is given for light polarised along c, where the crystal conducts best. That polarisation's ε₁ first rises through zero at 0.56 eV, but with an ε₂ of 22 that is too damped to count as a plasmon. The lowest zero that is sharp, or has little loss, is the plasmon at 14.72 eV.", "Up to 8 eV, the mean ε₂ of the transitions between bands has a local peak of 29 at 2.6 eV. For light polarised along c, the ε₂ of the transitions between bands is already over 1 at 0.3 eV, the lowest energy that is looked at, so no onset is given. A clear window, in which it stays under 1 just above the plasmon, is looked for only where the plasmon lies under 5 eV.", "At 633 nm, depending on the polarisation, it reflects 54% along a, 51% along b and 54% along c, a contrast of 3 points.", "The absorption of a small sphere of it in water has no strong, clear peak between 0.5 and 5 eV, but rises to 53 μm² per μm³ by 5 eV. The sphere's plasmon needs ε₁ near −3.5 and a small ε₂.", "From 2.81 eV to 3.21 eV, ε₁ is negative for one polarisation and positive for another, and that is the widest of several such stretches. But to count as hyperbolic it has to be larger in size than ε₂ in both, and no such range is 0.05 eV wide. Within that stretch it comes nearest at 3.00 eV, where ε is 0.25 + 26i along a, 2.8 + 23i along b and −2.6 + 25i along c."]}, "run_times": {"this_property": ["r²SCAN single point with independent-particle optics (22 atoms, 144 k-points, 72-point k-mesh for the optics, 254 bands, k·p interpolation between the k-points): 77 s on 16 vCPUs (AMD EPYC)."]}}